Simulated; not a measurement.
{"formula": "VCrB", "space_group": "Cmcm", "property": "Bader charges", "method": {"name": "r²SCAN, with Bader's analysis of the density", "program": "our DFT code", "known_error": "In our tests on over 100 crystals, our DFT code's and VASP's mean charges of an element differed by 0.01 e in the median, and by about 0.3 e at most, in perchlorates, where our DFT code's match a calculation with all the electrons."}, "notes": ["A Bader charge is not an oxidation state: in a salt it's usually smaller, and in an alloy it also counts how the atoms share the space.", "Our own script averages the atoms' charges, and gives any maximum of the density on a bond between two like atoms of a non-metal or metalloid to those atoms.", "Electrons between the atoms, as in an electride, count as an atom's unless the density has a maximum there.", "The remaining notes are on the crystal's structure and ground state.", "r²SCAN puts the magnetic metals Cr, Fe and Co too low in energy beside many of their compounds, so one that has been made can seem unstable, most of all where that element is among its competing phases.", "r²SCAN can give a metal moments that are too large, or that the real one lacks, and can choose the wrong order."], "values": {"mean_charges_e": {"V": 1.04, "Cr": 0.0, "B": -1.04}, "mean_basin_volumes_Å3": {"V": 9.1, "Cr": 12.7, "B": 8.8}}, "structure": {"cell": {"a": 2.988, "b": 13.842, "c": 2.959}, "sites": [["V", "4c", 0, 0.0862, 0.25], ["Cr", "4c", 0, 0.2994, 0.25], ["B", "4c", 0, 0.4652, 0.25]], "relaxed_in": "r²SCAN", "starting_structure": "a calculated one from the Alexandria database"}, "ground_state": {"method": "r²SCAN", "program": "our DFT code", "energy_above_hull_meV_per_atom": 81, "magnetic_order": "antiferromagnetic"}, "run_times": {"this_property": ["Our DFT code, r²SCAN single point with Bader charges (6 atoms, 1,512 k-points, spin-polarised): 4.9 min on 4 vCPUs (Intel Xeon)."]}}